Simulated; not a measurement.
{"formula": "BaPd2Ge", "space_group": "R-3m", "property": "electric field gradients and quadrupole couplings", "method": {"name": "r²SCAN", "program": "our DFT code", "known_error": "In our tests on 74 crystals, 83 quadrupole couplings of various elements lay typically 10% from the measured ones, and within 25% four times in five, though small ones can be far off."}, "notes": ["The gradients are for atoms at rest. Vzz is the tensor's principal value of largest size. A coupling is the size of eQVzz/h, for the isotope's tabulated quadrupole moment Q (Stone, IAEA, INDC(NDS)-0833, 2021).", "The gradient at Pd is what is left of large parts that cancel. In our repeats of gradients over 0.3 × 10²¹ V/m² that passed our other checks, our DFT code's and VASP's sizes differed by over a quarter at 3 of 36 sites of Pd and 12 of 55 of Pt."], "caution": "Some of these results are doubtful; see the notes after them.", "structure": {"cell": {"a": 4.401, "c": 16.798}, "sites": [["Ba", "3a", 0, 0, 0], ["Pd", "6c", 0, 0, 0.1962], ["Ge", "3b", 0, 0, 0.5]], "relaxed_in": "r²SCAN", "starting_structure": "a calculated one from the Alexandria database"}, "values": {"sites": {"Ba": {"Vzz_1e21_V_per_m2": -16.9, "asymmetry": 0.0, "Vzz_axis": "along c (towards a neighbouring Pd)", "isotope": "137Ba", "quadrupole_coupling_size_MHz": 96.6, "highest_NQR_line_MHz": 48.3}, "Pd": {"Vzz_1e21_V_per_m2": 9.63, "asymmetry": 0.0, "isotope": "105Pd", "quadrupole_coupling_size_MHz": 154, "highest_NQR_line_MHz": 46.1}, "Ge": {"Vzz_1e21_V_per_m2": 7.67, "asymmetry": 0.0, "isotope": "73Ge", "quadrupole_coupling_size_MHz": 36.3, "highest_NQR_line_MHz": 6.06}}}, "ground_state": {"method": "r²SCAN", "program": "our DFT code", "energy_above_hull_meV_per_atom": 55, "magnetic_order": "none"}, "notes_on_the_results": {"notes": ["At Pd and Ge, a coarser mesh of k-points may change the gradient by up to a quarter, or by 0.04 × 10²¹ V/m² where it is small.", "The remaining notes are on the crystal's structure and ground state.", "Another structure of this formula, one from Alexandria in space group Pmmn, lies 31 meV per atom below the crystal."]}, "run_times": {"this_property": ["Our DFT code, r²SCAN single point with electric field gradients, 2 runs (4 atoms): 14 s (5,324 k-points) and 26 s (12,800 k-points) on 16 vCPUs (Intel Xeon)."]}}